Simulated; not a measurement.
{"formula": "NaLiGeSe3", "space_group": "Cmcm", "property": "refractive index and optical absorption", "method": {"name": "r²SCAN+rVV10 by independent particles, moved to HSE06's gap, without excitons, local fields, phonons or spin–orbit coupling", "program": "dft", "known_error": "In our tests on 54 crystals with direct gaps over 1.2 eV, it missed the refractive index measured below the gap by 3% on average, while Abbe numbers were about a quarter too high, and absorption near the edge was often only half the measured."}, "caution": "Some of these results are doubtful; see the notes after them.", "values": {"refractive_index_at_long_wavelengths": 2.44, "electronic_permittivity": 5.94, "refractive_index_at_589_nm": 2.56, "refractive_index_at_589_nm_by_polarisation": {"along a": 2.31, "along b": 2.75, "along c": 2.62}, "birefringence_at_long_wavelengths": 0.015, "birefringence_at_589_nm": 0.442, "abbe_number": null, "onset_of_direct_absorption_at_1_per_μm_eV": 1.36, "onset_above_band_gap_eV": 0.51, "onset_of_direct_absorption_at_10_per_μm_eV": 3.22, "direct_absorption_at_589_nm_per_μm": 3.6, "efficiency_of_an_ideal_solar_cell_0.5_μm_thick_by_direct_absorption_percent": 16.8}, "structure": {"cell": {"a": 3.807, "b": 13.546, "c": 10.833}, "sites": [["Na", "4c", 0, 0.2421, 0.25], ["Li", "4a", 0, 0, 0], ["Ge", "4c", 0, 0.5414, 0.25], ["Se", "4c", 0, 0.9241, 0.25], ["Se", "8f", 0, 0.3654, 0.5739]], "relaxed_in": "r²SCAN+rVV10", "starting_structure": "a calculated one from the Alexandria database"}, "ground_state": {"method": "r²SCAN+rVV10", "program": "dft", "energy_above_hull_meV_per_atom": 53, "magnetic_order": "none"}, "notes_on_the_results": {"notes": ["Every transition is moved up by 0.53 eV, which makes the least direct gap 1.09 eV, as in HSE06. The band gap in HSE06 is 0.85 eV, and without phonons nothing is absorbed between the two.", "The transition across r²SCAN+rVV10's least direct gap, at Γ, is forbidden or nearly so: its Kane energy 2|p|²/m is under 0.01 eV. The first transition at that point whose mean Kane energy is 1 eV or more lies 0.88 eV higher.", "Some polarisation reaches 1 per μm at 1.31 eV, and at 1.96 eV all of them do, a spread of 0.65 eV. By axis, it is first reached at 1.31 eV along a, 1.96 eV along b and 1.88 eV along c.", "Up to 8 eV, the mean ε₂, smoothed by 0.1 eV, has peaks of 8.3 at 4.8 eV, 6.8 at 5.7 eV and 8.6 at 7.4 eV.", "Light of 589 nm lies above the direct gap, so the index there is the real part of a complex one, which we haven't tested and which can change fast with the wavelength. The mean index rises by 0.0467 from 656 to 486 nm, for an Abbe number of 33.5, which doesn't count, since the crystal absorbs at or near those wavelengths.", "Sunlight (AM1.5G) offers 52.2 mA/cm² above the band gap of 0.85 eV, of which a film 500 nm thick on a mirror, with no reflection at its front, absorbs 32.8 by direct transitions. With only the radiative loss of a perfect absorber with that gap, a film's efficiency would be 16.8%.", "The onsets share the error of HSE06's gap. In our tests on 27 semiconductors to which it gave under 1 eV, HSE06 missed the measured gap by 0.2 eV on average.", "The remaining notes are on the crystal's structure and ground state.", "In r²SCAN+rVV10, a gap as narrow as this crystal's is often half the real one, or less."]}, "run_times": {"this_property": ["HSE06 single point with band energies (12 atoms, 81 k-points, bands at 3 k-points): 37 s on 16 vCPUs (Intel Xeon).", "r²SCAN+rVV10 single point with independent-particle optics (12 atoms, 108 k-points, 126 bands, k·p interpolation between the k-points): 1.8 min on 4 vCPUs (Intel Xeon).", "r²SCAN+rVV10 single point with independent-particle optics (12 atoms, 108 k-points, 1 k-point for the optics, 18 empty bands): 59 s on 4 vCPUs (Intel Xeon).", "Together these used 21 vCPU-minutes."]}}